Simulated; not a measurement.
{"formula": "C3H4LiN7O", "space_group": "P-1", "property": "phonon spectrum", "method": {"name": "harmonic phonons by finite displacements in r²SCAN+rVV10", "program": "The DFT code for the forces and phonopy 4.13 for the interpolation, with our own scripts for the force constants and sums", "known_error": "In our tests of r²SCAN on insulators without moments, the highest optical frequency at Γ, without any longitudinal shift, was typically 1.3% from the measured one (91 crystals) and the entropy at 298 K 1.2% (62), with nine in ten within about 6 and 4%, but one soft polar mode was 30% too low."}, "notes": ["The force constants are from frozen waves at 8 distinct wavevectors, on a superlattice that is at least 6 Å across.", "The LO–TO splitting is from Born charges and ε∞ found by perturbation theory with r²SCAN.", "The optical frequencies at Γ are without the shift of the longitudinal modes.", "The sums over the modes are given whether or not the crystal survives to each temperature, and leave out anharmonicity and thermal expansion.", "An instability between the calculated wavevectors could be missed, as could a weak one to a uniform strain.", "The Debye temperature is that of a Debye spectrum with the same mean frequency, and can lie far from the usual one, which rests on the sound waves.", "Wavevectors q are in the reciprocal axes of the conventional cell.", "The remaining notes are on the crystal's structure and ground state.", "The gap in r²SCAN+rVV10 is typically 20 to 30% too narrow, by our tests."], "caution": "Some of these results are doubtful; see the notes after them.", "values": {"has_imaginary_modes": null, "highest_frequency_cm-1": 3253, "optical_frequencies_at_gamma_cm-1": [57, 58, 78, 84, 90, 99, 102, 116, 119, 132, 134, 161, 163, 177, 178, 184, 197, 236, 241, 246, 260, 373, 377, 402, 412, 416, 432, 437, 480, 499, 506, 514, 519, 650, 650, 694, 694, 738, 738, 747, 747, 833, 840, 884, 885, 889, 891, 905, 905, 941, 943, 991, 1001, 1006, 1006, 1045, 1048, 1064, 1065, 1091, 1092, 1146, 1149, 1186, 1186, 1187, 1190, 1247, 1253, 1253, 1256, 1300, 1300, 1329, 1332, 1457, 1458, 1516, 1517, 1526, 1532, 1578, 1581, 1667, 1696, 3083, 3144, 3154, 3168, 3187, 3188, 3199, 3206], "highest_longitudinal_frequency_at_gamma_cm-1": 3253, "frequencies_at_zone_boundary_cm-1": {"q = (0, 0, 1/2)": [16, 30, 60, 66, 68, 78, 82, 88, 92, 112, 128, 128, 132, 134, 160, 162, 182, 185, 189, 197, 217, 232, 234, 249, 373, 377, 412, 416, 418, 444, 451, 480, 495, 501, 509, 524, 650, 651, 694, 695, 738, 738, 747, 747, 834, 864, 884, 885, 889, 891, 905, 905, 942, 942, 991, 1001, 1005, 1006, 1046, 1048, 1064, 1064, 1093, 1096, 1147, 1150, 1186, 1187, 1189, 1189, 1245, 1252, 1254, 1257, 1300, 1300, 1329, 1334, 1457, 1458, 1515, 1518, 1526, 1532, 1579, 1589, 1667, 1696, 3083, 3147, 3173, 3187, 3188, 3193, 3213, 3230], "q = (0, 1/2, 0)": [28, 37, 50, 56, 72, 80, 87, 93, 105, 106, 109, 113, 134, 141, 155, 162, 174, 182, 191, 194, 228, 237, 238, 262, 375, 376, 403, 414, 420, 439, 444, 488, 497, 506, 510, 522, 650, 650, 694, 694, 738, 738, 747, 747, 834, 844, 884, 885, 889, 891, 905, 905, 942, 942, 996, 998, 1004, 1007, 1046, 1046, 1064, 1065, 1091, 1091, 1148, 1148, 1185, 1185, 1189, 1191, 1249, 1250, 1255, 1256, 1300, 1301, 1330, 1332, 1458, 1458, 1518, 1518, 1529, 1529, 1579, 1582, 1667, 1696, 3084, 3156, 3166, 3168, 3192, 3195, 3202, 3216], "q = (0, 1/2, 1/2)": [33, 41, 45, 56, 71, 72, 88, 92, 105, 106, 109, 109, 136, 138, 156, 164, 180, 184, 191, 192, 231, 235, 238, 261, 374, 377, 407, 414, 418, 435, 447, 488, 497, 506, 509, 522, 650, 651, 694, 694, 738, 738, 747, 747, 835, 845, 884, 885, 889, 891, 905, 905, 941, 942, 996, 998, 1004, 1007, 1046, 1046, 1064, 1065, 1090, 1091, 1148, 1148, 1185, 1185, 1189, 1190, 1249, 1251, 1254, 1256, 1300, 1300, 1331, 1331, 1458, 1458, 1517, 1518, 1529, 1529, 1578, 1583, 1667, 1696, 3083, 3147, 3167, 3173, 3193, 3194, 3201, 3219], "q = (1/2, 1/2, 1/2)": [50, 75, 97, 103, 112, 124, 138, 142, 144, 149, 156, 157, 166, 176, 183, 189, 207, 215, 220, 237, 239, 244, 249, 258, 397, 399, 404, 408, 415, 426, 446, 485, 498, 498, 503, 504, 661, 663, 699, 699, 740, 741, 754, 755, 819, 822, 888, 895, 909, 913, 957, 977, 983, 989, 993, 998, 1000, 1008, 1043, 1046, 1061, 1062, 1081, 1088, 1140, 1141, 1183, 1186, 1187, 1189, 1246, 1249, 1250, 1253, 1300, 1300, 1325, 1325, 1455, 1455, 1515, 1516, 1523, 1527, 1567, 1574, 1665, 1682, 3082, 3109, 3124, 3132, 3188, 3189, 3196, 3199], "q = (1/2, 1/2, 0)": [58, 77, 87, 107, 108, 110, 143, 145, 147, 149, 160, 161, 168, 170, 185, 189, 199, 209, 229, 238, 241, 243, 249, 256, 400, 400, 402, 404, 412, 430, 464, 484, 490, 496, 502, 503, 661, 662, 698, 701, 740, 741, 754, 755, 819, 822, 888, 895, 909, 913, 958, 976, 985, 988, 993, 997, 1000, 1006, 1043, 1045, 1062, 1062, 1082, 1089, 1138, 1142, 1183, 1186, 1187, 1189, 1245, 1249, 1250, 1254, 1300, 1300, 1325, 1325, 1454, 1455, 1515, 1517, 1523, 1527, 1568, 1572, 1665, 1682, 3082, 3109, 3123, 3132, 3188, 3188, 3197, 3199], "q = (1/2, 0, 1/2)": [74, 87, 92, 93, 102, 119, 137, 139, 144, 147, 155, 156, 170, 172, 188, 191, 197, 214, 228, 234, 242, 244, 253, 256, 399, 399, 404, 405, 413, 429, 456, 482, 490, 495, 506, 509, 662, 663, 698, 700, 740, 741, 755, 755, 820, 822, 889, 890, 912, 913, 958, 975, 984, 989, 994, 995, 1001, 1007, 1044, 1045, 1061, 1062, 1085, 1085, 1140, 1141, 1183, 1185, 1188, 1189, 1245, 1246, 1253, 1254, 1299, 1301, 1324, 1326, 1455, 1455, 1515, 1517, 1525, 1525, 1570, 1570, 1665, 1682, 3082, 3109, 3124, 3132, 3190, 3191, 3195, 3196], "q = (1/2, 0, 0)": [76, 84, 92, 95, 100, 122, 143, 143, 145, 147, 155, 160, 169, 169, 187, 188, 196, 211, 226, 232, 244, 244, 254, 255, 395, 400, 403, 406, 414, 427, 457, 491, 492, 496, 502, 503, 662, 663, 698, 700, 740, 741, 755, 755, 820, 822, 889, 890, 913, 913, 958, 976, 985, 988, 994, 996, 1000, 1007, 1044, 1045, 1062, 1062, 1084, 1086, 1139, 1141, 1183, 1184, 1187, 1190, 1245, 1246, 1253, 1254, 1300, 1300, 1324, 1326, 1454, 1456, 1516, 1516, 1525, 1525, 1569, 1571, 1665, 1682, 3082, 3109, 3123, 3132, 3190, 3191, 3195, 3196]}, "dispersion_cm-1": {"(ζ, 0, 0)": {"ζ = 0": [0, 0, 0, 58, 59, 78, 84, 90, 100, 102, 116, 119, 132, 134, 161, 164, 177, "…", 3168, 3187, 3189, 3199, 3206], "ζ = 1/4*": [38, 53, 89, 92, 96, 99, 107, 118, 121, 123, 144, 147, 154, 166, 177, "…", 3151, 3189, 3191, 3196, 3200], "ζ = 1/2": [76, 84, 92, 95, 100, 122, 143, 143, 145, 147, 155, 160, 169, 169, 187, "…", 3132, 3190, 3191, 3195, 3196]}, "(0, ζ, 0)": {"ζ = 0": [0, 0, 0, 57, 58, 78, 84, 90, 99, 102, 116, 122, 133, 134, 161, 163, 177, "…", 3170, 3187, 3199, 3201, 3216], "ζ = 1/4*": [15, 33, 48, 55, 60, 82, 83, 87, 93, 104, 113, 127, 132, 140, 157, "…", 3168, 3189, 3198, 3201, 3216], "ζ = 1/2": [28, 37, 50, 56, 72, 80, 87, 93, 105, 106, 109, 113, 134, 141, 155, "…", 3168, 3192, 3195, 3202, 3216]}, "(0, 0, ζ)": {"ζ = 0": [0, 0, 0, 57, 58, 78, 84, 90, 99, 102, 116, 119, 132, 134, 161, 163, 177, "…", 3187, 3188, 3195, 3199, 3253], "ζ = 1/4*": [8, 29, 43, 62, 77, 81, 82, 86, 99, 107, 108, 123, 131, 135, 160, "…", 3187, 3188, 3194, 3204, 3244], "ζ = 1/2": [16, 30, 60, 66, 68, 78, 82, 89, 92, 112, 128, 128, 132, 134, 160, "…", 3187, 3188, 3193, 3213, 3230]}}, "density_of_states": {"bin_width_cm-1": 200, "percent_of_modes": [19, 8, 10, 8, 12, 15, 8, 8, 2, 0, 0, 0, 0, 0, 0, 8, 1]}, "mean_frequency_cm-1": 961, "mean_frequency_by_element_cm-1": {"Li": 424, "C": 918, "O": 401, "N": 730, "H": 1673}, "debye_temperature_of_the_mean_frequency_K": 1844, "widest_gap_cm-1": 1382, "branch_groups": [{"branches": 24, "range_cm-1": [0, 270], "kinetic_energy_percent": {"N": 55, "O": 20, "C": 17}}, {"branches": 7, "range_cm-1": [373, 466], "kinetic_energy_percent": {"Li": 41, "N": 37, "C": 14}}, {"branches": 5, "range_cm-1": [475, 525], "kinetic_energy_percent": {"Li": 44, "N": 29, "C": 17}}, {"branches": 2, "range_cm-1": [650, 663], "kinetic_energy_percent": {"N": 46, "C": 32, "H": 21}}, {"branches": 2, "range_cm-1": [694, 701], "kinetic_energy_percent": {"N": 74, "C": 20}}, {"branches": 4, "range_cm-1": [737, 755], "kinetic_energy_percent": {"N": 70, "C": 29}}, {"branches": 2, "range_cm-1": [819, 865], "kinetic_energy_percent": {"H": 92}}, {"branches": 12, "range_cm-1": [884, 1008], "kinetic_energy_percent": {"H": 58, "N": 23, "C": 17}}, {"branches": 2, "range_cm-1": [1043, 1049], "kinetic_energy_percent": {"N": 90}}, {"branches": 2, "range_cm-1": [1061, 1065], "kinetic_energy_percent": {"N": 93}}, {"branches": 2, "range_cm-1": [1081, 1096], "kinetic_energy_percent": {"N": 43, "C": 38, "H": 18}}, {"branches": 2, "range_cm-1": [1138, 1150], "kinetic_energy_percent": {"N": 88}}, {"branches": 4, "range_cm-1": [1183, 1191], "kinetic_energy_percent": {"N": 83, "H": 15}}, {"branches": 4, "range_cm-1": [1245, 1257], "kinetic_energy_percent": {"N": 58, "H": 38}}, {"branches": 2, "range_cm-1": [1299, 1301], "kinetic_energy_percent": {"N": 48, "C": 45}}, {"branches": 2, "range_cm-1": [1324, 1334], "kinetic_energy_percent": {"N": 50, "C": 35, "H": 15}}, {"branches": 2, "range_cm-1": [1454, 1459], "kinetic_energy_percent": {"C": 57, "N": 39}}, {"branches": 4, "range_cm-1": [1515, 1532], "kinetic_energy_percent": {"C": 57, "N": 33, "H": 10}}, {"branches": 2, "range_cm-1": [1567, 1589], "kinetic_energy_percent": {"C": 51, "N": 38, "H": 11}}, {"branches": 1, "range_cm-1": [1665, 1668], "kinetic_energy_percent": {"H": 94}}, {"branches": 1, "range_cm-1": [1682, 1696], "kinetic_energy_percent": {"H": 95}}, {"branches": 1, "range_cm-1": [3078, 3084], "kinetic_energy_percent": {"H": 91}}, {"branches": 7, "range_cm-1": [3109, 3253], "kinetic_energy_percent": {"H": 92}}], "zero_point_energy_meV_per_atom": 178.7, "vibrational_free_energy_meV_per_atom": {"50 K": 179, "100 K": 177, "200 K": 172, "298 K": 163, "600 K": 113, "1000 K": 8}, "vibrational_entropy_J_per_K_mol_atoms": {"50 K": 1.0, "100 K": 3.2, "200 K": 7.3, "298 K": 10.9, "600 K": 20.4, "1000 K": 30.0}, "isochoric_heat_capacity_J_per_K_mol_atoms": {"50 K": 2.0, "100 K": 4.4, "200 K": 7.6, "298 K": 10.4, "600 K": 16.8, "1000 K": 20.6}, "isochoric_specific_heat_at_298_K_J_per_g_K": 1.04, "mean_on_site_force_constant_N_per_m": {"Li": 80, "C": 869, "O": 510, "N": 633, "H": 230}, "rms_displacement_along_one_axis_at_298_K_Å": null, "rms_displacement_along_one_axis_at_0_K_Å": null, "rms_displacement_by_axis_at_298_K_Å": null}, "structure": {"cell": {"a": 3.385, "b": 9.813, "c": 10.438, "alpha": 115.7, "beta": 89.79, "gamma": 99.26}, "sites": [["Li", "2i", 0.0112, 0.3208, 0.0007], ["C", "2i", 0.0815, 0.7614, 0.3146], ["C", "2i", 0.2056, 0.5496, 0.3126], ["C", "2i", 0.2854, 0.7755, 0.5478], ["O", "2i", 0.4545, 0.2152, 0.0009], ["N", "2i", 0.0266, 0.6554, 0.1828], ["N", "2i", 0.1058, 0.5213, 0.1815], ["N", "2i", 0.1945, 0.6998, 0.4006], ["N", "2i", 0.2611, 0.9222, 0.6256], ["N", "2i", 0.37, 0.9456, 0.7574], ["N", "2i", 0.4025, 0.707, 0.6227], ["N", "2i", 0.4531, 0.8191, 0.7557], ["H", "2i", 0.0414, 0.8796, 0.3529], ["H", "2i", 0.29, 0.4699, 0.3493], ["H", "2i", 0.4156, 0.114, 0.9153], ["H", "2i", 0.4645, 0.1954, 0.0865]], "relaxed_in": "r²SCAN+rVV10", "starting_structure": "a measured one from the Crystallography Open Database"}, "ground_state": {"method": "r²SCAN+rVV10", "program": "dft", "energy_above_hull_meV_per_atom": 234, "magnetic_order": "none"}, "notes_on_the_results": {"notes": ["No mode is imaginary at the wavevectors that were calculated. Between them the interpolation dips to 8i cm⁻¹ in a few modes, which is probably its own error.", "The mode of 16 cm⁻¹ at q = (0, 0, 1/2) is within the calculation's noise of zero, and so might be imaginary.", "The zone's boundary is listed only where a wave doubles the cell. The softest mode there has 53% of its kinetic energy on N, 25% on O and 11% on Li, and moves the atoms mostly along a.", "The displacements are unsettled and may be far off, and the sums at 50 to 200 K are less sure than the rest, since they rest on the longest waves, which the interpolation makes too soft.", "The dispersion's lines are in the reciprocal axes of the conventional cell, and run from Γ up to the wave that doubles the primitive cell. A point with * is interpolated, which is least sure for the lowest branches, and can make a real mode imaginary. At ζ = 0 the longitudinal modes have their shift for that direction. On a superlattice under 10 Å across, a low mode with * can be off by half or more, as one was in our test of HfVGe. Here the interpolation may well make the lowest modes too soft. Only the lowest and the highest modes are listed, and … stands for the rest."]}, "run_times": {"this_property": ["r²SCAN+rVV10 single point, 433 runs: from 6 s (32 atoms, 48 k-points) to 22 s (64 atoms, 24 k-points) on 16 vCPUs, summing to 1.7 h.", "r²SCAN DFPT permittivity and Born charges with their ground state (32 atoms, 40 k-points, further k-points of its own for the field's response): 17 s on 16 vCPUs (AMD EPYC).", "phonopy, phonon spectrum and thermal properties from given force constants (32 atoms): 22 s on 4 vCPUs (AMD EPYC).", "phonopy, phonon density of states from given force constants (32 atoms): 9 s on 4 vCPUs (AMD EPYC).", "phonopy, phonon dispersion from given force constants (32 atoms): 2 s on 4 vCPUs (AMD EPYC).", "Together these used 28 vCPU-hours."]}}